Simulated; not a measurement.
{"formula": "RbMnZrSe3", "space_group": "Cmcm", "property": "relaxed structure and formation energy", "method": {"name": "r²SCAN+rVV10", "program": "dft"}, "notes": ["A learned potential took the relaxation's first steps, and DFT finished it. No distortion of lower symmetry was looked for, except any that an order of spins or orbitals brings, so the crystal may be unstable against one.", "The hull is built from a list of measured and predicted phases of these elements, in the same method. Most of those were relaxed by a learned potential and then loosely by DFT, which in a few left the potential's cell as it was.", "In our tests the cohesive energies of 22 transition metals missed by 0.4 eV per atom on average, and a compound carries its elements' errors in proportion.", "The states at the Fermi level are averaged over about 0.1 eV.", "A label such as Se1 counts that element's sites, in the structure's order.", "The formation energy is relative to bcc Rb, antiferromagnetic δ-Mn (lower in r²SCAN+rVV10 than its usual form), ω-Zr (lower in r²SCAN+rVV10 than its usual form) and trigonal Se.", "Our list of phases has no other structure of this formula, so none was compared.", "Without a U, r²SCAN+rVV10 can turn an insulating sulfide or selenide with moments into a metal, as r²SCAN did GaV₄S₈ in our tests, though most such metals had no gap in HSE06 either.", "r²SCAN+rVV10 can give a metal moments that are too large, or that the real one lacks, and can choose the wrong order."], "caution": "Some of these results are doubtful; see the notes after them.", "values": {"formation_energy_eV_per_atom": -1.394, "energy_above_hull_meV_per_atom": 14, "cohesive_energy_eV_per_atom": 4.46, "band_gap_eV": 0.0, "states_at_fermi_level_per_eV_per_atom": 0.28, "unenhanced_sommerfeld_coefficient_mJ_per_K2_per_mol_of_atoms": 0.66, "density_g_per_cm3": 5.0, "volume_Å3_per_atom": 25.92, "magnetic_order": "ferrimagnetic", "kind_of_order_is_decided_in_this_method": false, "net_moment_μB_per_formula_unit": 4.0, "dimensions_of_bonding": 3, "is_polar": false, "nearest_neighbours_Å": {"Mn–Se": 2.45, "Zr–Se": 2.75, "Rb–Se": 3.4}, "neighbours": {"Rb": "8 Se (2 at 3.40, 4 at 3.53 and 2 at 3.58 Å)", "Mn": "4 Se (2 at 2.45 and 2 at 2.50 Å) and 4 Zr at 3.31 Å [MnSe₄ tetrahedron, angles 105 to 117°]", "Zr": "6 Se (2 at 2.75 and 4 at 2.76 Å) and 4 Mn at 3.31 Å [ZrSe₆ octahedron, angles 86 to 94°]", "Se1": "2 Mn at 2.50 Å (105° apart), 2 Zr at 2.75 Å and 2 Rb at 3.40 Å", "Se2": "1 Mn at 2.45 Å, 2 Zr at 2.76 Å and 3 Rb (2 at 3.53 and 1 at 3.58 Å)"}, "shortest_distances_of_other_pairs_Å": {"Rb–Mn": 3.86, "Rb–Rb": 3.96, "Mn–Mn": 3.96, "Zr–Zr": 3.96}, "lowest_mixture_of_other_formulas": [{"formula": "Rb2Mn3Se4", "space_group": "Ibam", "share_of_atoms": 0.5, "formation_energy_eV_per_atom": -1.199, "structure_is_from": "the Materials Project"}, {"formula": "RbZr2Se4", "space_group": "P2/m", "share_of_atoms": 0.389, "formation_energy_eV_per_atom": -1.625, "structure_is_by_analogy": true}, {"formula": "ZrSe", "space_group": "P-6m2", "share_of_atoms": 0.111, "formation_energy_eV_per_atom": -1.592, "structure_is_from": "the Materials Project"}], "energy_above_that_mixture_meV_per_atom": 14}, "structure": {"cell": {"a": 3.957, "b": 15.204, "c": 10.339}, "sites": [["Rb", "4c", 0, 0.2566, 0.25], ["Mn", "4c", 0, 0.5383, 0.25], ["Zr", "4a", 0, 0, 0], ["Se", "4c", 0, 0.9383, 0.25], ["Se", "8f", 0, 0.3772, 0.5478]], "relaxed_in": "r²SCAN+rVV10", "before_relaxation": {"source": "a calculated one from the Alexandria database", "space_group": "Cmcm", "cell": {"a": 3.97, "b": 15.732, "c": 10.35}, "sites": [["Rb", "4c", 0, 0.2547, 0.25], ["Mn", "4c", 0, 0.5344, 0.25], ["Zr", "4a", 0, 0, 0], ["Se", "4c", 0, 0.937, 0.25], ["Se", "8f", 0, 0.3813, 0.5504]]}}, "notes_on_the_results": {"notes": ["Through its 4 Se, Mn shares edges with 4 Zr, and corners with 2 Mn (Mn–Se–Mn 105°). Through its 6 Se, Zr shares edges with 4 Mn and 2 Zr, and corners with 2 Zr (Zr–Se–Zr 140°). That count leaves out Rb.", "The magnetic order is undecided, since the lowest states are too close to rank with confidence.", "It has no gap, as the valence and conduction bands overlap, by at least 0.52 eV."], "on_the_method": {"known_error": "On compounds with a large volume per atom in our tests, it missed measured formation enthalpies by 0.06 eV per atom and volumes by 1.7% on average. Its competing phases and elements may have used any of our builds. Put on one zero, their energies agreed within 0.13 meV per atom in nine of ten, but about one magnetic run in fifty ended in another state."}}, "run_times": {"relaxation_and_ground_state": ["The learned potential PET-OMat, first guess at the structure, which DFT may not use (12 atoms): 8 s on 4 vCPUs (Intel Xeon).", "r²SCAN+rVV10 single point (12 atoms, 48 k-points, spin-polarised): 21 s on 4 vCPUs (Intel Xeon).", "r²SCAN+rVV10 single point, 17 runs (spin-polarised): from 7 s to 93 s (both of those: 24 atoms, 72 k-points, light settings) on 16 vCPUs, summing to 9.6 min.", "r²SCAN+rVV10 relaxation (12 atoms, 120 k-points, spin-polarised, 5 steps): 32 s on 16 vCPUs (Intel Xeon).", "r²SCAN+rVV10 single point with band energies, 4 runs (12 atoms, 320 k-points, spin-polarised): from 16 s (bands at 56 k-points) to 29 s (bands at 8 k-points) on 16 vCPUs, summing to 93 s.", "Together these used 3.1 vCPU-hours."]}}